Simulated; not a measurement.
{"fragment": "Al(N(CH3)2)2Cl", "formula": "AlC4H12N2Cl", "face": "Al₃Ta(110)", "about": "Part of a network of reactions for the thermal atomic layer deposition of Al3Ta on itself. The slab was cut from the crystal at rev-vdW-DF2's lattice (a = 3.846, c = 8.550 Å), and is 8.1 Å thick, with its lowest 57% of atoms held and Al outermost. In rev-vdW-DF2 it had the lowest surface energy of 23 endings of 9 low-index faces that aren't polar, each in its smallest cell, at chemical potentials midway between those of the film's equilibria with its two neighbouring solids. In rev-vdW-DF2's tests of this slab with Cl, CO and an adatom, a finer k-mesh than the energies' moved an energy of adsorption by up to 0.01 eV (0.7%), a wider cell (where the site was the same) by 0.01 eV (0.6%), and more held layers by 0.04 eV (2.3%), where the percentages are of those energies' mean size.", "method": "Plane-wave PAW DFT. rev-vdW-DF2 made the structures and vibrations, from starts that learned potentials proposed, and r²SCAN+rVV10, optB88-vdW and RPBE are single points on those structures. optB88-vdW is close kin to rev-vdW-DF2, so their agreement shows little, and RPBE has no dispersion, so it binds large fragments too weakly. A star marks what is adsorbed. Each fragment is alone in its cell on a clean face, where a film that grows is crowded and rough. Energies are electronic, with no zero-point energy unless they say so. The slab is Al66Ta18, with its lowest 48 atoms held, in a cell of 1.40 nm² by 25 Å, with a dipole correction. Its k-mesh is 2×2 shifted for structures and 3×3 for energies, which are extrapolated from a Gaussian smearing of 0.2 eV. Each energy had a search for lower electronic states. rev-vdW-DF2's also tested for a magnet, and the other methods have spin only where it found one. Free molecules and solids were relaxed in rev-vdW-DF2 too, in cells and meshes of their own, and each method has one cutoff for them and the slab. Atoms count as bonded within 1.22 times the sum of their covalent radii plus 0.1 Å, and hollows of different stacking aren't told apart. Wavenumbers are with the slab held still, so by the reduced mass the stretch of a bond to one of its atoms is too low, by up to about half where that atom is much the lighter.", "search": "The learned potential PET-MAD relaxed 112 starts, which were made by docking it at random sites. It then tried 96 changes to the lowest. Another learned potential relaxed 144 more starts. DFT relaxed 4 of the proposed structures.", "known_errors": ["Against 9 binding energies of H, O and small molecules on Ru, Rh and Ir, derived from measurements, the mean absolute error was 0.33 eV (29% of the mean size) in rev-vdW-DF2, 0.49 (43%) in r²SCAN+rVV10, 0.33 (29%) in optB88-vdW and 0.29 (25%) in RPBE. In rev-vdW-DF2, all of them were too strong. RPBE's error is mostly that of NH₃ and two alkanes, which it binds too weakly or not at all. In rev-vdW-DF2, 7 differences between them of over 0.2 eV (0.61 on average) were 25% off, and 100% had the right sign. So rev-vdW-DF2 missed our pass mark (0.2 eV and 25%, with differences under 50% off and 85% right in sign). Trends between faces are barely tested. No measured case had a halogen, a precursor or a large ligand, or was on Mo or a compound.", "In all 26 whole reactions that were checked against tabulated enthalpies (of metal halides, carbonyls and RuO₄), all four methods put the way from the gaseous precursor to the film too far uphill, by a mean 1.6 to 1.9 eV a molecule (47% to 57% of the mean size). Their spread doesn't show this error, and how it's shared among the steps is unknown.", "A random 75 early fragments were searched again, about three times as hard and from another seed. In rev-vdW-DF2 that found a state over 0.1 eV lower (3% of a mean formation energy) in 6 of them, by at most 0.8 eV. The larger ones among them had had about 50 to 65 starts on PET-MAD, where later ones have 112."], "adsorption_energy_eV": {"reaction": "Al(N(CH3)2)2Cl(g) → Al(N(CH3)2)2Cl*", "rev-vdW-DF2": -3.11, "r²SCAN+rVV10": -3.32, "optB88-vdW": -3.13, "RPBE": -1.56, "range": "1.76 eV, 63% of their mean size (0.21 eV without RPBE)", "signs": "agree"}, "formation_energy_eV": {"reaction": "Al(solid) + 4 CH4(g) + 2 NH3(g) + HCl(g) → Al(N(CH3)2)2Cl* + 5.5 H2(g)", "rev-vdW-DF2": -0.93, "r²SCAN+rVV10": -0.68, "optB88-vdW": -1.27, "RPBE": 1.64, "range": "2.91 eV, 258% of their mean size (0.59 eV without RPBE)", "signs": "differ, but only by RPBE's"}, "desorption": {"about": "Whole, by detailed balance with an ideal gas, assuming that every collision sticks with no barrier, on 15 sites a nm². It may react sooner. The adsorbate's atoms vibrate harmonically on a rigid slab, with imaginary modes and those under 50 cm⁻¹ raised to that, which understates the entropy of what is loosely bound.", "°C": [200, 300, 400], "rev-vdW-DF2_zero_point_change_on_adsorbing_eV": 0.05, "free_energy_of_adsorption_at_10_Pa_eV": {"rev-vdW-DF2": [-1.52, -1.2, -0.88], "r²SCAN+rVV10": [-1.73, -1.41, -1.09], "optB88-vdW": [-1.54, -1.22, -0.9], "RPBE": [0.03, 0.36, 0.67]}, "log10_rate_constant_per_s": {"rev-vdW-DF2": [-12.4, -6.8, -2.8], "r²SCAN+rVV10": [-14.6, -8.6, -4.4], "optB88-vdW": [-12.6, -6.9, -3.0], "RPBE": [4.2, 6.9, 8.8], "range": [18.8, 15.5, 13.2], "range_without_RPBE": [2.2, 1.8, 1.6]}}, "in_rev-vdW-DF2": {"bonded": "Al to 4 Al and 1 Ta; N to 1 Al (×2)", "bonds_to_the_slab_Å": {"Al1–Ta(s)": [2.81], "Al1–Al(s)": [2.84, 2.85, 3.15, 3.16], "N6–Al(s)": [2.02], "N15–Al(s)": [2.02]}, "own_bonds_Å": {"Al1–N6": 2.02, "C2–N6": 1.48, "N6–C7": 1.48, "Al1–N15": 2.02, "C11–N15": 1.48, "N15–C16": 1.48, "Al1–Cl20": 2.2}, "bader_charge_e": -0.87, "bader_charges_e": {"Al1": 1.75, "C2": 0.29, "N6": -1.49, "C7": 0.3, "C11": 0.29, "N15": -1.49, "C16": 0.3, "Cl20": -0.83}, "work_function_eV": {"clean": 4.01, "with_it": 3.67}, "d_band_centre_of_the_bonded_atoms_when_clean_eV": 0.47, "largest_move_of_a_slab_atom_Å": 0.16, "wavenumbers_cm-1": "56 68 76 92 143 155 183 184 196 198 216 232 255 262 274 288 336 360 368 424 440 473 494 495 877 882 1013 1017 1070 1074 1081 1086 1134 1137 1195 1198 1379 1384 1404 1410 1411 1415 1426 1430 1435 1445 1457 1460 2894 2895 2897 2900 2946 2952 2958 2960 2975 2976 2994 3009", "poses_and_their_eV_above_it_on_the_structures_mesh": [["Al to 4 Al and 1 Ta; N to 1 Al (×2)", 0.0], ["Al to 3 Al and 1 Ta; N to 1 Al (×2); Cl to 1 Al", 0.24], ["Al to 2 Al and 1 Ta; N to 1 Al (×2)", 0.31]], "structure_Å": "Al1 0.00 0.00 1.58; C2 0.12 -2.68 2.81; H3 0.60 -3.67 2.79; H4 -0.06 -2.38 3.85; H5 -0.87 -2.77 2.32; N6 0.97 -1.69 2.11; C7 2.25 -1.62 2.85; H8 2.09 -1.23 3.87; H9 2.69 -2.63 2.93; H10 2.97 -0.98 2.33; C11 0.08 2.68 2.80; H12 0.55 3.68 2.77; H13 -0.90 2.75 2.31; H14 -0.09 2.38 3.85; N15 0.95 1.70 2.11; C16 2.22 1.65 2.86; H17 2.65 2.67 2.95; H18 2.96 1.02 2.36; H19 2.06 1.26 3.89; Cl20 -1.74 -0.01 2.94; Ta(s) -0.25 0.00 -1.22; Al(s) 1.17 -2.16 0.15; Al(s) -1.63 2.12 -0.09; Al(s) -1.63 -2.12 -0.08; Al(s) 1.17 2.16 0.15"}, "run_times": ["a search for a fragment's poses with the learned potential PET-MAD (104 atoms): 799 s on 16 vCPUs (AMD EPYC).", "relaxations with a learned potential, and not DFT (104 atoms): 36 s on one shared H100.", "rev-vdW-DF2 relaxation of a slab, 5 runs (84 to 104 atoms): 35 to 309 s each on 16 vCPUs (AMD EPYC, Intel Xeon).", "rev-vdW-DF2 single point on a slab, with a search for lower electronic states, 3 runs (84 to 104 atoms): 18 to 333 s each on 16 vCPUs (AMD EPYC).", "r²SCAN+rVV10 single point on a slab, with a search for lower electronic states, 2 runs (84 to 104 atoms): 126 to 213 s each on 16 vCPUs (AMD EPYC).", "optB88-vdW single point on a slab, with a search for lower electronic states, 2 runs (84 to 104 atoms): 29 to 58 s each on 16 vCPUs (AMD EPYC).", "RPBE single point on a slab, with a search for lower electronic states, 2 runs (84 to 104 atoms): 28 to 45 s each on 16 vCPUs (AMD EPYC).", "rev-vdW-DF2 force constants of an adsorbate by finite differences in the DFT code, 4 runs (104 atoms): 446 to 1,885 s each on 16 vCPUs (AMD EPYC, Intel Xeon)."]}